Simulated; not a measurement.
{"formula": "W3Co3C", "space_group": "Fd-3m", "property": "magnetic moments under pressure", "method": {"name": "r²SCAN, from cells of slightly less and more volume with the shape and atoms relaxed, at 0 K", "program": "dft", "known_error": "In our tests of r²SCAN on three strongly magnetic metals, the net moment's fall with pressure was within 12% of the measured one in two of them, but three times too small in YFe₂, and in 29 crystals whose d ln m/d ln V was 1 or more, another meta-GGA found no magnetic order in half, and typically differed by a factor of two in the rest."}, "notes": ["The values leave out spin–orbit coupling.", "The remaining notes are on the crystal's structure and ground state.", "r²SCAN puts the magnetic metals Cr, Fe and Co too low in energy beside many of their compounds, so one that has been made can seem unstable, most of all where that element is among its competing phases.", "r²SCAN can give a metal moments that are too large, or that the real one lacks, and can choose the wrong order."], "caution": "Some of these results are doubtful; see the notes after them.", "structure": {"origin_choice": 2, "cell": {"a": 11.032}, "sites": [["W", "48f", 0.4244, 0.125, 0.125], ["Co", "16c", 0, 0, 0], ["Co", "32e", 0.2052, 0.2052, 0.2052], ["C", "16d", 0.5, 0.5, 0.5]], "relaxed_in": "r²SCAN", "starting_structure": "a calculated one from the Materials Project"}, "values": {"log_moment_slope_with_log_volume": 2.04, "hydrostatic_bulk_modulus_GPa": 294}, "ground_state": {"method": "r²SCAN", "program": "dft", "energy_above_hull_meV_per_atom": 95, "magnetic_order": "ferromagnetic"}, "notes_on_the_results": {"notes": ["With 2% less and more volume (steps of 0.02 in ln V), and the shape and atoms relaxed, in the same magnetic order, the pressure changes by +6.19 and −5.56 GPa, which is a bulk modulus of 294 GPa.", "The integral of the spin density's size, which is 0.83 μB per atom, changes by −3.76% when squeezed and by +4.38% when stretched, so d ln m/d ln V is 2.04. The net moment changes by −0.179 and +0.227 μB per formula unit.", "Its elastic constants didn't settle whether the structure is mechanically stable, and these results are for it with its symmetry kept."]}, "run_times": {"this_property": ["r²SCAN relaxation in a fixed cell, 3 runs (28 atoms, 7×7×7 k-mesh, spin-polarised): from 40 s (3 steps) to 2.1 min (4 steps) on 16 vCPUs, summing to 3.6 min."]}}